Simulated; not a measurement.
{"formula": "Y2AlCrO6", "space_group": "P2_1/c", "property": "surface energy and band edges", "of": {"face": "(0 0 1)", "terminations": ["2 O, with AlCr at 0.37 Å beneath it as cut", "Y2O2, with 2 O at 1.49 Å beneath it as cut"]}, "method": {"name": "r²SCAN+U (U = 1 eV on Cr) on a slab", "program": "dft"}, "notes": ["The cut breaks 21.2 Y–O (2.28 to 2.62 Å), 3.5 Al–O (1.90 Å) and 3.5 Cr–O (1.98 Å) bonds per nm², for the two new faces together.", "The slab's two sides differ, so its energy and stress are their means, and any pair of numbers is in the order of the terminations.", "With a U, the d or f electrons at a face may have several states, and no other was sought.", "The slab is bare and stoichiometric. A learned potential (PET-OMat) chose its cut.", "The remaining notes are on the crystal's structure and ground state.", "In our tests on oxides, the gap in r²SCAN with a U missed measured ones by 0.5 eV on average, and was about as often too wide as too narrow.", "r²SCAN+U can choose the wrong magnetic order, or give one to a crystal that really has none."], "caution": "Some of these results are doubtful; see the notes after them.", "structure": {"cell": {"a": 5.217, "b": 5.436, "c": 9.102, "beta": 124.91}, "sites": [["Y", "4e", 0.265, 0.0611, 0.75], ["Al", "2a", 0, 0, 0], ["Cr", "2d", 0.5, 0, 0.5], ["O", "4e", 0.1481, 0.0293, 0.2442], ["O", "4e", 0.2447, 0.7068, 0.051], ["O", "4e", 0.3443, 0.1963, 0.049]], "relaxed_in": "r²SCAN+U (U = 1 eV on Cr)", "starting_structure": "a calculated one from the Open Quantum Materials Database", "slab": {"atoms": 120, "thickness_A": 22.4, "surface_cell": {"a": 5.22, "b": 10.87, "gamma": 90.0}}}, "values": {"mean_surface_energy_J_per_m2": null, "ionisation_energy_eV": null, "electron_affinity_eV": null}, "ground_state": {"method": "r²SCAN+U", "program": "dft", "energy_above_hull_meV_per_atom": 3, "magnetic_order": "antiferromagnetic", "kind_of_order_is_decided_in_this_method": false}, "notes_on_the_results": {"notes": ["As cut, the slab has an electric field inside, from a polar cut or from charge that passes between its sides, and it wasn't relaxed. Another termination of this face needn't have one. Such a field tilts a slab's levels, and makes its energy depend on its thickness. So its figures are unreliable, and none is given as a value.", "The remaining notes are on the crystal's structure and ground state.", "The magnetic order is undecided, since the lowest states are too close to rank with confidence.", "The gap depends on the order: in r²SCAN+U and on the same k-points, another state, with a net moment of 3.0 μB per formula unit, has a gap that is 0.23 eV narrower."], "on_the_method": {"known_error": "None applies, since it gives no value."}}, "run_times": {"this_property": ["The learned potential PET-OMat, first guess at the structure, which DFT may not use (40 atoms): 11 s on 4 vCPUs (AMD EPYC).", "The learned potential PET-OMat, screening and relaxations of candidate slabs, 5 runs: from 1.7 min (at most 96 atoms, 1 face) to 14 min (at most 200 atoms, 10 faces) on 16 vCPUs (AMD EPYC), summing to 23 min.", "r²SCAN+U relaxation in a fixed cell, 6 runs (spin-polarised, cell with vacuum): from 67 s (80 atoms, 4 k-points, 5 steps) to 5.6 min (240 atoms, 4 k-points, 4 steps) on 16 vCPUs (AMD EPYC), summing to 19 min.", "r²SCAN+U single point, 16 runs (spin-polarised): from 23 s (40 atoms, 40 k-points) to 5.5 min (120 atoms, 8 k-points, cell with vacuum) on 16 vCPUs (AMD EPYC), summing to 33 min.", "r²SCAN+U single point, 2 runs (120 atoms, 55 k-points, spin-polarised, cell with vacuum): 15 to 19 min each on 32 vCPUs (AMD EPYC).", "r²SCAN+U single point with band energies, 5 runs (spin-polarised): from 13 s (40 atoms, 12 k-points, bands at 1 k-point) to 12 min (240 atoms, 4 k-points, bands at 14 k-points, cell with vacuum) on 16 vCPUs (AMD EPYC), summing to 23 min.", "HSE06 single point with band energies (40 atoms, 12 k-points, bands at 2 k-points, spin-polarised): 68 s on 16 vCPUs (AMD EPYC).", "HSE06 single point, 3 runs (spin-polarised, cell with vacuum): from 3.2 min (80 atoms, 4 k-points) to 11 min (160 atoms, 2 k-points) on 16 vCPUs (AMD EPYC), summing to 19 min.", "Together these used 49 vCPU-hours.", "These runs were for 5 cuts of its faces together."]}}